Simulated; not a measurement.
{"series": "Capture at the (+1/0) level of Rh on a group-IV site, in several hosts", "what_changes": "the host", "about": "These values are gathered from the members' own records, and the series may have further members that aren't given here. A pair of members is compared in the methods that have both. The methods disagree on it if two put it in opposite orders, each by more than any stated margin, and it's otherwise too close to tell if one is within that margin. Signs are counted likewise. A percentage is null where the mean size is within the margin. Agreement between methods doesn't show that they're right.", "quantities": [{"quantity": "the level above the valence band, in eV", "methods_and_checks": ["DFT, in supercells of 120 to 224 sites, with the screened hybrid HSE06, r²SCAN with 1/ε∞ of exact exchange (DD-r²SCAN), the middle-range hybrid HISS and plain r²SCAN. Each has its own band edges and its own curves, along the line between the two charges' minima. A small v is a vacancy. HSE06's levels passed their lab check, missing 55 measured ones, mostly in Si, Ge and GaN, by 0.13 eV on average (10% of the gap), while HISS's and r²SCAN's failed it. HSE06's differences within a host missed by 0.14 eV, nearly their own mean size, its only three in oxides were about 0.4 eV too shallow, and no gate oxide or silicon nitride was checked."], "members": [{"member": "Rh_Ge in germanium", "note": "Its own record has further notes.", "HSE06": 0.27}, {"member": "Rh_Si in SiGe, ordered as zinc blende (the real alloy is random)", "note": "Its own record has further notes. The search for starts, in HSE06 or r²SCAN, met a state well under its own lowest Rh_Si(0), at this charge or another, in which the host had rearranged further or another defect had formed. That state wasn't taken as a start.", "HSE06": 0.48, "DD-r²SCAN": 0.48, "HISS": 0.58, "r²SCAN": 0.36}, {"member": "Rh_Si in silicon", "HSE06": 0.57, "DD-r²SCAN": 0.56, "r²SCAN": 0.42}, {"member": "Rh_Si in 3C-SiC", "HSE06": 1.68, "DD-r²SCAN": 1.83, "HISS": 1.9, "r²SCAN": 1.37}, {"member": "Rh_Si in 4H-SiC", "note": "It lies on the hexagonal site of Si.", "HSE06": 1.57, "DD-r²SCAN": 1.7, "HISS": 1.76, "r²SCAN": 1.27}, {"member": "Rh_C in diamond", "HSE06": 2.87, "DD-r²SCAN": 3.01, "HISS": 3.16, "r²SCAN": 2.47}]}, {"quantity": "the mean of the two charges' relaxation energies, in eV", "methods_and_checks": ["DFT, in supercells of 120 to 224 sites, with the screened hybrid HSE06, r²SCAN with 1/ε∞ of exact exchange (DD-r²SCAN), the middle-range hybrid HISS and plain r²SCAN. Each has its own band edges and its own curves, along the line between the two charges' minima. A small v is a vacancy. These missed their lab check: 20 in HSE06, mostly in GaN, were too large by 0.17 eV on average (53% of their mean), as an offset and not a factor, though changes within a host were good to 28%."], "members": [{"member": "Rh_Ge in germanium", "note": "Its own record has further notes."}, {"member": "Rh_Si in SiGe, ordered as zinc blende (the real alloy is random)", "note": "Its own record has further notes.", "HSE06": 0.15}, {"member": "Rh_Si in silicon", "HSE06": 0.17, "r²SCAN": 0.11}, {"member": "Rh_Si in 3C-SiC", "HSE06": 0.31, "DD-r²SCAN": 0.31, "HISS": 0.34, "r²SCAN": 0.27}, {"member": "Rh_Si in 4H-SiC", "note": "It lies on the hexagonal site of Si.", "HISS": 0.36}, {"member": "Rh_C in diamond", "HSE06": 0.31, "r²SCAN": 0.28}]}, {"quantity": "the classical barrier to capturing an electron, in eV, where the level is in the gap and the curves give one under 2.5", "methods_and_checks": ["DFT, in supercells of 120 to 224 sites, with the screened hybrid HSE06, r²SCAN with 1/ε∞ of exact exchange (DD-r²SCAN), the middle-range hybrid HISS and plain r²SCAN. Each has its own band edges and its own curves, along the line between the two charges' minima. A small v is a vacancy. These missed their lab check: half of 16 in HSE06 were 0.12 to 2.3 eV where the measured activation energy is under 0.09, so a high one doesn't show that the real capture is slow."], "members": [{"member": "Rh_Ge in germanium", "note": "Its own record has further notes. HSE06's, DD-r²SCAN's, HISS's and r²SCAN's rest on an extended curve."}, {"member": "Rh_Si in SiGe, ordered as zinc blende (the real alloy is random)", "note": "Its own record has further notes. HSE06's, DD-r²SCAN's, HISS's and r²SCAN's rest on an extended curve."}, {"member": "Rh_Si in silicon", "note": "HSE06's, DD-r²SCAN's and HISS's rest on an extended curve."}, {"member": "Rh_Si in 3C-SiC", "note": "HSE06's, DD-r²SCAN's, HISS's and r²SCAN's rest on an extended curve.", "HSE06": 0.04, "r²SCAN": 0.01}, {"member": "Rh_Si in 4H-SiC", "note": "It lies on the hexagonal site of Si. HSE06's, DD-r²SCAN's, HISS's and r²SCAN's rest on an extended curve."}, {"member": "Rh_C in diamond", "note": "HSE06's is over 2.5."}]}, {"quantity": "the classical barrier to capturing a hole, in eV, where the level is in the gap and the curves give one under 2.5", "methods_and_checks": ["DFT, in supercells of 120 to 224 sites, with the screened hybrid HSE06, r²SCAN with 1/ε∞ of exact exchange (DD-r²SCAN), the middle-range hybrid HISS and plain r²SCAN. Each has its own band edges and its own curves, along the line between the two charges' minima. A small v is a vacancy. These missed their lab check: half of 16 in HSE06 were 0.12 to 2.3 eV where the measured activation energy is under 0.09, so a high one doesn't show that the real capture is slow."], "members": [{"member": "Rh_Ge in germanium", "note": "Its own record has further notes. HSE06's, DD-r²SCAN's and HISS's rest on an extended curve.", "HSE06": 0.04, "DD-r²SCAN": 0.05}, {"member": "Rh_Si in SiGe, ordered as zinc blende (the real alloy is random)", "note": "Its own record has further notes. HSE06's, DD-r²SCAN's, HISS's and r²SCAN's rest on an extended curve."}, {"member": "Rh_Si in silicon", "note": "r²SCAN's rests on an extended curve."}, {"member": "Rh_Si in 3C-SiC"}, {"member": "Rh_Si in 4H-SiC", "note": "It lies on the hexagonal site of Si."}, {"member": "Rh_C in diamond", "note": "HSE06's is over 2.5."}]}]}